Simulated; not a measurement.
{"formula": "Fe3Cm(BO3)4", "space_group": "R32", "property": "band gap", "method": {"name": "HSE06, without phonons or spin–orbit coupling, but for the values that name the coupling", "program": "dft", "known_error": "We have no test on such magnets, and in our tests on four magnetic dioxides of actinides HSE06 missed the measured gap by 0.3 eV on average."}, "notes": ["Whether the gap is direct is judged in the zone of the magnetic cell, which is twice as large as the crystal's primitive cell and folds its bands.", "Excitations within a partly filled d shell can absorb light far below this gap.", "That is with the moments along c, and is only an estimate, since a magnet's band edges may be other states in the two methods.", "The remaining notes are on the crystal's structure and ground state.", "Nearly all the compounds of Cm from which the hull is built are copies of like elements' compounds, so a missing competing phase is likelier than usual.", "r²SCAN+U can choose the wrong magnetic order, or give one to a crystal that really has none."], "caution": "The crystal's structure or ground state is in some doubt; see the notes after the results.", "values": {"band_gap_eV": 3.74, "gap_type": "direct", "least_direct_gap_eV": 3.74, "band_gap_with_spin_orbit_eV": 3.55, "sizes_of_the_largest_moments_within_atomic_spheres_μB": {"Cm": 6.49, "Fe": 4.07}}, "structure": {"cell": {"a": 9.607, "c": 7.625}, "sites": [["Fe", "9d", 0.5493, 0, 0], ["Cm", "3a", 0, 0, 0], ["B", "3b", 0, 0, 0.5], ["B", "9e", 0.448, 0, 0.5], ["O", "9e", 0.5913, 0, 0.5], ["O", "9e", 0.8564, 0, 0.5], ["O", "18f", 0.0244, 0.2131, 0.1844]], "relaxed_in": "r²SCAN+U (U = 2.5 eV on Fe)", "starting_structure": "a guess, made by putting other elements into another crystal's structure, with its cell estimated from like compounds, by learned potentials and a fit to DFT's volumes"}, "ground_state": {"method": "r²SCAN+U", "program": "dft", "energy_above_hull_meV_per_atom": 12, "band_gap_eV": 2.65, "band_gap_with_spin_orbit_eV": 2.46, "magnetic_order": "antiferromagnetic"}, "notes_on_the_results": {"notes": ["The gap with spin–orbit coupling is HSE06's, less the 0.19 eV that the coupling takes from the gap in r²SCAN+U on this structure.", "The remaining notes are on the crystal's structure and ground state.", "The ground state's band edges weren't searched for again with spin–orbit coupling, so its gap with that may be too wide."]}, "run_times": {"this_property": ["HSE06 single point with band energies (40 atoms, 3×3×3 k-mesh, bands at 3 k-points, spin-polarised): 9.1 min on 16 vCPUs (Intel Xeon)."]}}